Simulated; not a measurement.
{"series": "Ta adatoms at steps of Os", "what_changes": "the step", "about": "These values are gathered from the members' own records, and the series may have further members that aren't given here. A pair of members is compared in the methods that have both. The methods disagree on it if two put it in opposite orders, each by more than any stated margin, and it's otherwise too close to tell if one is within that margin. Signs are counted likewise. A percentage is null where the mean size is within the margin. Agreement between methods doesn't show that they're right.", "quantities": [{"quantity": "barrier for hopping along the step's foot, in eV", "methods_and_checks": ["Plane-wave PAW in the DFT code. Sites and paths were searched on a learned potential that was corrected to each member's first method, and were converged in every semilocal one, while any hybrid's values are single points. The steps lie only four to six rows apart, and wider terraces weren't tried. That, the slab's thinness and its k-mesh can each move a small value by a large part of itself. A barrier for hopping is the highest saddle on the lowest route that was found from the adatom's lowest site to a copy of it, less that site's energy. Against 5 measured barriers along steps, r²SCAN+rVV10's median error is 35% (0.27 eV), and against 10 measured Ehrlich–Schwoebel barriers it is 0.15 eV (120% of their mean size), with 0.68 eV the worst. PBEsol's are 39% and 136%, and RPBE's 30% and 98%. Always guessing the median measured value would err by 18% and 0.05 eV (44%), so both miss our marks. It was noticed afterwards that one measured descent probably counts from a trap at the step's brink. Counted so, r²SCAN+rVV10's median error falls to 0.10 eV (85%), which still misses. Real steps have kinks, at which descent can be easier."], "members": [{"member": "a B step (with a triangular microfacet) of Os(0001)", "r²SCAN+rVV10": 0.945, "PBEsol": 0.899, "RPBE": 0.856}, {"member": "an A step (with a square microfacet) of Os(0001)", "r²SCAN+rVV10": 1.211, "PBEsol": 1.222, "RPBE": 1.143}], "agreement": {"margin": 0.02, "all methods": {"on_each_member's_sign": {"agree": 2, "disagree": 0}, "on_each_pair's_order": {"agree": 1, "disagree": 0}}, "PBEsol against r²SCAN+rVV10": {"on_each_member's_sign": {"agree": 2, "disagree": 0}, "on_each_pair's_order": {"agree": 1, "disagree": 0}, "mean_difference": -0.0175, "mean_absolute_difference_as_percent_of_the_mean_size": 2.6, "mean_absolute_difference_in_changes_between_members_as_percent_of_their_mean_size": 21.4}, "RPBE against r²SCAN+rVV10": {"on_each_member's_sign": {"agree": 2, "disagree": 0}, "on_each_pair's_order": {"agree": 1, "disagree": 0}, "mean_difference": -0.0785, "mean_absolute_difference_as_percent_of_the_mean_size": 7.3, "mean_absolute_difference_in_changes_between_members_as_percent_of_their_mean_size": 7.9}}}, {"quantity": "Ehrlich–Schwoebel barrier, by a hop, in eV", "methods_and_checks": ["Plane-wave PAW in the DFT code. Sites and paths were searched on a learned potential that was corrected to each member's first method, and were converged in every semilocal one, while any hybrid's values are single points. The steps lie only four to six rows apart, and wider terraces weren't tried. That, the slab's thinness and its k-mesh can each move a small value by a large part of itself. An Ehrlich–Schwoebel barrier is the descent's saddle less that of the terrace's hop. Against 5 measured barriers along steps, r²SCAN+rVV10's median error is 35% (0.27 eV), and against 10 measured Ehrlich–Schwoebel barriers it is 0.15 eV (120% of their mean size), with 0.68 eV the worst. PBEsol's are 39% and 136%, and RPBE's 30% and 98%. Always guessing the median measured value would err by 18% and 0.05 eV (44%), so both miss our marks. It was noticed afterwards that one measured descent probably counts from a trap at the step's brink. Counted so, r²SCAN+rVV10's median error falls to 0.10 eV (85%), which still misses. Real steps have kinks, at which descent can be easier."], "members": [{"member": "a B step (with a triangular microfacet) of Os(0001)"}, {"member": "an A step (with a square microfacet) of Os(0001)"}]}, {"quantity": "Ehrlich–Schwoebel barrier, by exchange, in eV", "methods_and_checks": ["Plane-wave PAW in the DFT code. Sites and paths were searched on a learned potential that was corrected to each member's first method, and were converged in every semilocal one, while any hybrid's values are single points. The steps lie only four to six rows apart, and wider terraces weren't tried. That, the slab's thinness and its k-mesh can each move a small value by a large part of itself. An Ehrlich–Schwoebel barrier is the descent's saddle less that of the terrace's hop. Against 5 measured barriers along steps, r²SCAN+rVV10's median error is 35% (0.27 eV), and against 10 measured Ehrlich–Schwoebel barriers it is 0.15 eV (120% of their mean size), with 0.68 eV the worst. PBEsol's are 39% and 136%, and RPBE's 30% and 98%. Always guessing the median measured value would err by 18% and 0.05 eV (44%), so both miss our marks. It was noticed afterwards that one measured descent probably counts from a trap at the step's brink. Counted so, r²SCAN+rVV10's median error falls to 0.10 eV (85%), which still misses. Real steps have kinks, at which descent can be easier."], "members": [{"member": "a B step (with a triangular microfacet) of Os(0001)"}, {"member": "an A step (with a square microfacet) of Os(0001)"}]}, {"quantity": "energy at the step's foot, from the terrace, in eV", "methods_and_checks": ["Plane-wave PAW in the DFT code. Sites and paths were searched on a learned potential that was corrected to each member's first method, and were converged in every semilocal one, while any hybrid's values are single points. The steps lie only four to six rows apart, and wider terraces weren't tried. That, the slab's thinness and its k-mesh can each move a small value by a large part of itself. It is negative where the step's foot binds the adatom more strongly than the terrace does. It wasn't checked against measurements."], "members": [{"member": "a B step (with a triangular microfacet) of Os(0001)"}, {"member": "an A step (with a square microfacet) of Os(0001)"}]}, {"quantity": "adsorption energy at the step's foot, in eV", "methods_and_checks": ["Plane-wave PAW in the DFT code. Sites and paths were searched on a learned potential that was corrected to each member's first method, and were converged in every semilocal one, while any hybrid's values are single points. The steps lie only four to six rows apart, and wider terraces weren't tried. That, the slab's thinness and its k-mesh can each move a small value by a large part of itself. An adsorption energy is from the clean slab and the free atom, and is negative where the atom binds. Against 26 measured adsorption energies of metal atoms, nearly all on metals, r²SCAN+rVV10's median error is 26% (0.53 eV; always guessing the measured median gives 15%), and it binds too strongly in 21. That misses our mark of 10%."], "members": [{"member": "a B step (with a triangular microfacet) of Os(0001)", "r²SCAN+rVV10": -8.836, "PBEsol": -9.394, "RPBE": -7.85}, {"member": "an A step (with a square microfacet) of Os(0001)", "r²SCAN+rVV10": -9.577, "PBEsol": -10.054, "RPBE": -8.514}], "agreement": {"margin": 0.02, "all methods": {"on_each_member's_sign": {"agree": 2, "disagree": 0}, "on_each_pair's_order": {"agree": 1, "disagree": 0}}, "PBEsol against r²SCAN+rVV10": {"on_each_member's_sign": {"agree": 2, "disagree": 0}, "on_each_pair's_order": {"agree": 1, "disagree": 0}, "mean_difference": -0.518, "mean_absolute_difference_as_percent_of_the_mean_size": 5.6, "mean_absolute_difference_in_changes_between_members_as_percent_of_their_mean_size": 10.9}, "RPBE against r²SCAN+rVV10": {"on_each_member's_sign": {"agree": 2, "disagree": 0}, "on_each_pair's_order": {"agree": 1, "disagree": 0}, "mean_difference": 1.02, "mean_absolute_difference_as_percent_of_the_mean_size": 11.1, "mean_absolute_difference_in_changes_between_members_as_percent_of_their_mean_size": 10.4}}}]}